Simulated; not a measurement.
{"formula": "Hf6In2S", "space_group": "Fm-3m", "property": "Bader charges", "method": {"name": "r²SCAN, with Bader's analysis of the density", "program": "our DFT code", "known_error": "In our tests on over 100 crystals, our DFT code's and VASP's mean charges of an element differed by 0.01 e in the median, and by about 0.3 e at most, in perchlorates, where our DFT code's match a calculation with all the electrons."}, "notes": ["A Bader charge is not an oxidation state: in a salt it's usually smaller, and in an alloy it also counts how the atoms share the space.", "Our own script averages the atoms' charges, and gives any maximum of the density on a bond between two like atoms of a non-metal or metalloid to those atoms.", "The values leave out spin–orbit coupling.", "The remaining notes are on the crystal's structure and ground state.", "In an intermetallic compound, boride, carbide or silicide of a transition metal, the gap in r²SCAN can be too wide as well as too narrow."], "values": {"mean_charges_e": {"Hf": 0.66, "In": -1.0, "S": -1.98}, "mean_basin_volumes_Å3": {"Hf": 19.4, "In": 28.2, "S": 20.5}}, "structure": {"cell": {"a": 9.179}, "sites": [["Hf", "24e", 0.2692, 0, 0], ["In", "8c", 0.25, 0.25, 0.25], ["S", "4a", 0, 0, 0]], "relaxed_in": "r²SCAN", "starting_structure": "a calculated one from the Alexandria database"}, "ground_state": {"method": "r²SCAN", "program": "our DFT code", "energy_above_hull_meV_per_atom": 55, "magnetic_order": "none"}, "run_times": {"this_property": ["Our DFT code, r²SCAN single point with Bader charges (9 atoms, 6×6×6 k-mesh): 11 s on 4 vCPUs (AMD EPYC)."]}}